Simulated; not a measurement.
{"formula": "Cu2GeSe3", "space_group": "Cc", "property": "point defect", "of": {"defect": "N on Se's site", "site": ["Se", "4a", 0.3798, 0.0847, 0.1314]}, "method": {"name": "r²SCAN supercell at one k-point, searched from several starting structures in PBEsol, corrected for its size, and set against HSE06's band edges", "program": "VASP 6.6.1, with our DFT code for the band edges and the permittivity, and pydefect 0.10.1 for the correction", "known_error": "Twenty-four acceptors' levels were 0.26 eV from measured ones on average, and mostly too deep; formation energies were 0.5 eV off for Schottky and Frenkel pairs, nearly all in halides, and a like calculation of neutral oxygen vacancies was 0.8 eV off; those tests had no host whose gap r²SCAN closes."}, "notes": ["Aligned by the mean electrostatic potential, HSE06's valence-band top lies 0.48 eV below r²SCAN's, and its conduction-band bottom 0.09 eV below r²SCAN's, whose gap is 0.07 eV with the supercell's settings. Unless it is said below, a deep level stays put while those edges move, so its depth changes by that edge's shift.", "N₂ is taken as no richer than at 1000 K and 1 bar, and all else is at 0 K.", "Only the nearest neighbours are listed, so longer bonds may be left out.", "The remaining notes are on the crystal's structure and ground state.", "r²SCAN puts Cu's and Ag's filled d levels too high, so such a compound's gap is typically 0.6 to 1.1 eV too narrow, and can close."], "caution": "Some of these results are doubtful; see the notes after them.", "structure": {"cell": {"a": 6.784, "b": 11.822, "c": 6.826, "beta": 109.16}, "sites": [["Cu", "4a", 0, 0.0842, 0], ["Cu", "4a", 0.0117, 0.2521, 0.5025], ["Ge", "4a", 0.0228, 0.4129, 0.0196], ["Se", "4a", 0.3798, 0.0847, 0.1314], ["Se", "4a", 0.3851, 0.2498, 0.6321], ["Se", "4a", 0.3931, 0.4151, 0.1281]], "relaxed_in": "r²SCAN", "starting_structure": "a measured one from the Crystallography Open Database"}, "values": {"host_band_gap_eV": 0.46, "stable_charges": [0, -1], "further_charges_may_be_stable": true, "transition_levels": [{"charges": "0/-1", "above_valence_band_eV": null, "below_conduction_band_eV": null}], "formation_energy_with_fermi_level_at_valence_band_top_eV": {"0": null, "-1": 2.52}, "formation_energy_with_fermi_level_in_mid_gap_eV": 2.29, "growth_for_these_energies": {"favours_the_defect": "most", "chemical_potentials_from_elements_at_0_K_eV": {"N": -1.03, "Se": -0.48}, "in_equilibrium_with": ["the phases into which the crystal would decompose, in its place", "elemental Ge", "N₂ gas at 1000 K and 1 bar", "solid Cu₅Ge₂Se₇ (structure by analogy)"]}}, "ground_state": {"method": "r²SCAN", "program": "our DFT code", "energy_above_hull_meV_per_atom": 12, "magnetic_order": "none"}, "notes_on_the_results": {"notes": ["Charges from +1 to −1 were calculated, in a supercell of 48 atoms whose images lie 10.4 Å apart. There, at one mean-value k-point, away from Γ, VASP relaxed eight defect structures with PBEsol, and then, with r²SCAN, the best at each charge that the defect held. A relaxation stops, often at its first step in the second functional, once it is predicted to gain under 4 meV more in the first or 8 meV in the second, and that gain is counted. One that runs out of steps may have up to 50 meV left. The size correction (after Kumagai and Oba) uses a static permittivity of 14.4 to 19.3 by axis, from our DFT code's perturbation theory with r²SCAN. That functional gives this crystal a direct gap of only 0.12 eV, so the permittivity is a rough one, from a coarse k-mesh that avoids the points of high symmetry. Of three sites it is on the one that is lowest at a charge of −1, by 0.18 and 0.23 eV in PBEsol. Its other charges were started only there, and on another site its levels may differ.", "The level (0/−1) isn't settled: at a charge of 0, no state was found that holds its hole, but with a calculated band mass of 20 free-electron masses that would be bound too tightly for a hydrogen-like model. It isn't known whether the defect can turn positive.", "At a charge of −1, it has 2 Ge at 1.94 Å and 2 Cu at 2.01 Å, where Se had 2 Cu at 2.42 Å and 2 Ge at 2.48 to 2.51 Å, and lies 0.3 Å off the site.", "These energies put the crystal 12 meV per atom above its competing phases of other formulas, which is within the functional's error, so it is taken as level with them, which narrows the chemical potentials' range or fixes them.", "These further numbers aren't settled. With a calculated band mass of 20 free-electron masses, a hydrogen-like model would bind the hole at a charge of 0 by roughly 1 eV, though it doesn't hold for so tight an orbit.", "These numbers aren't settled, and are only for information. With the Fermi level at the valence-band top, the formation energy came out at 2.37 eV or less at a charge of 0. A bound isn't a run's energy, but that of the next charge with a weakly bound carrier added."]}, "run_times": {"this_property": ["Our DFT code, r²SCAN single point (12 atoms, 36 k-points): 11 s on 4 vCPUs (Intel Xeon 6975P-C).", "Our DFT code, HSE06 single point with band energies, 2 runs (12 atoms, 4×4×4 k-mesh): 3.0 min (bands at 4 k-points) and 3.8 min (bands at 5 k-points) on 16 vCPUs (AMD EPYC).", "Our DFT code, HSE06 single point (12 atoms, 4×4×4 k-mesh): 2.2 min on 16 vCPUs (AMD EPYC).", "Our DFT code, r²SCAN single point with band energies (12 atoms, 80 k-points, bands at 4 k-points): 23 s on 4 vCPUs (AMD EPYC).", "Our DFT code, r²SCAN DFPT permittivity and Born charges with their ground state (12 atoms, 36 k-points): 4.6 min on 16 vCPUs (AMD EPYC).", "Our DFT code, r²SCAN DFPT Γ-point phonons with their ground state (12 atoms, 36 k-points): 34 min on 16 vCPUs (AMD EPYC).", "pydefect, finite-size charge corrections, 7 runs: 2 to 3 s each on 4 vCPUs (AMD EPYC), summing to 20 s.", "Its runs, timed or not, include those on the perfect crystal, and any on an element, but not those behind its hull of competing phases."]}}